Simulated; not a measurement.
{"formula": "BiMn2ScO6", "space_group": "R3", "property": "refractive index and optical absorption", "method": {"name": "r²SCAN+U by independent particles, moved to HSE06's gap, without excitons, local fields, phonons or spin–orbit coupling", "program": "dft", "known_error": "We have no test on magnets, and in our tests on 54 other crystals with direct gaps over 1.2 eV, it missed the refractive index measured below the gap by 3% on average."}, "notes": ["In a magnet one shift for all transitions is crude, and those within an ion's own shell, which colour many such crystals, are missing. With Bi, spin–orbit coupling could lower the edge by anything from almost nothing to about 1.2 eV, and no value from this spectrum is corrected for that. If p, d or f levels of Bi form a band edge, spin–orbit coupling mixes them, which can brighten a weak or forbidden transition, though not one that parity forbids.", "Spin–orbit coupling, which is left out, may change the gap and this spectrum.", "The onsets share the error of HSE06's gap. In our tests on 44 magnetic insulators of 3d metals, HSE06 missed the measured gap, mostly an edge of absorption, by 0.7 eV on average, and was usually too wide.", "Coordinates of k are in the reciprocal axes of the conventional cell.", "The remaining notes are on the crystal's structure and ground state.", "In our tests on oxides of divalent Mn or Ni, the gap in r²SCAN with a U was mostly too narrow, by up to 1.8 eV.", "r²SCAN+U can choose the wrong magnetic order, or give one to a crystal that really has none."], "values": {"refractive_index_at_long_wavelengths": 2.79, "electronic_permittivity": 7.78, "refractive_index_at_589_nm": 3.08, "refractive_index_at_589_nm_by_polarisation": {"across c": 2.72, "along c": 3.74}, "birefringence_at_long_wavelengths": 0.043, "birefringence_at_589_nm": 1.02, "abbe_number": null, "onset_of_direct_absorption_at_1_per_μm_eV": 1.78, "onset_above_band_gap_eV": 0.43, "onset_of_direct_absorption_at_10_per_μm_eV": 1.81, "direct_absorption_at_589_nm_per_μm": 28, "efficiency_of_an_ideal_solar_cell_0.5_μm_thick_by_direct_absorption_percent": 19.3}, "structure": {"cell": {"a": 5.363, "c": 14.109}, "sites": [["Bi", "3a", 0, 0, 0], ["Mn", "3a", 0, 0, 0.2163], ["Mn", "3a", 0, 0, 0.7285], ["Sc", "3a", 0, 0, 0.5163], ["O", "9b", 0.0516, 0.6829, 0.7958], ["O", "9b", 0.0907, 0.3383, 0.2873]], "relaxed_in": "r²SCAN+U (U = 1.7 eV on Mn)", "starting_structure": "a calculated one from the Alexandria database"}, "ground_state": {"method": "r²SCAN+U", "program": "dft", "energy_above_hull_meV_per_atom": 74, "magnetic_order": "ferromagnetic"}, "notes_on_the_results": {"notes": ["Every transition is moved up by 0.77 eV, which makes the least direct gap 1.78 eV, as in HSE06. The band gap in HSE06 is 1.35 eV, and without phonons nothing is absorbed between the two.", "The transition across r²SCAN+U's least direct gap, at a point near k = (0.41, 0.12, 0.34), is weak: its Kane energy 2|p|²/m is 0.61 eV, as a mean over polarisations (0.80 across c and 0.24 along c). No transition at that point up to 3.0 eV higher has a mean Kane energy of 1 eV. But absorption is strong just above that gap, so the transition across the least direct gap doesn't describe the edge.", "Up to 9 eV, the mean ε₂, smoothed by 0.1 eV, has peaks of 10 at 2.0 eV, 4.3 at 4.6 eV and 6.8 at 6.9 eV.", "Light of 589 nm lies above the direct gap, so the index there is the real part of a complex one, which we haven't tested and which can change fast with the wavelength. The mean index doesn't rise from 656 nm to 486, where it is 3.98 and 1.95, so it has no Abbe number.", "Sunlight (AM1.5G) offers 34.9 mA/cm² above the band gap of 1.35 eV, of which a film 500 nm thick on a mirror, with no reflection at its front, absorbs 20.3 by direct transitions. With only the radiative loss of a perfect absorber with that gap, a film's efficiency would be 19.3%. With so indirect a gap a real film also absorbs with a phonon's help, as silicon does, and could be far more efficient."]}, "run_times": {"this_property": ["HSE06 single point with band energies (10 atoms, 4×4×4 k-mesh, bands at 2 k-points, spin-polarised): 24 s on 16 vCPUs (AMD EPYC).", "r²SCAN+U single point with independent-particle optics (10 atoms, 7×7×7 k-mesh, 93 bands, k·p interpolation between the k-points, spin-polarised): 3.2 min on 4 vCPUs (Intel Xeon).", "r²SCAN+U single point with independent-particle optics (10 atoms, 7×7×7 k-mesh, 1 k-point for the optics, 29 empty bands, spin-polarised): 3.3 min on 4 vCPUs (Intel Xeon).", "Together these used 33 vCPU-minutes."]}}